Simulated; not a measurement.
{"formula": "LaZrTaIr2", "space_group": "I-4m2", "property": "Mössbauer parameters", "of": {"nucleus": "193Ir"}, "method": {"name": "r²SCAN", "program": "dft", "known_error": "These runs use's own PAW data, which differ from the ground state's."}, "notes": ["Spin–orbit coupling is left out, which can move the gradients at and beside Ta and Ir. In our tests it moved some heavy elements' by next to nothing, and Bi's in Bi₂Se₃ by over half."], "structure": {"cell": {"a": 4.524, "c": 10.712}, "sites": [["La", "2a", 0, 0, 0], ["Zr", "2c", 0, 0.5, 0.25], ["Ta", "2d", 0, 0.5, 0.75], ["Ir", "4e", 0, 0, 0.3756]], "relaxed_in": "r²SCAN", "starting_structure": "a calculated one from the Alexandria database"}, "values": {"sites": {"Ir": {"isomer_shift_mm_per_s": 2.64, "quadrupole_splitting_mm_per_s": -3.72, "Vzz_1e21_V_per_m2": -23.3, "asymmetry": 0.46, "Vzz_axis": "along c (towards a neighbouring Ir)"}}}, "ground_state": {"method": "r²SCAN", "program": "dft", "energy_above_hull_meV_per_atom": 7, "magnetic_order": "none"}, "notes_on_the_results": {"notes": ["The parameters are for atoms at rest. Velocities are for the γ ray of 73 keV. The splitting has the sign of eQVzz, for the ground level's tabulated quadrupole moment Q of +751 mb (Stone, IAEA, INDC(NDS)-0833, 2021).", "By Löwdin's projections in the DFT code, Ir's d orbitals hold 7.93 electrons, and dxy + dx²−y² − (dxz + dyz)/2 − dz² is −0.02, with z along the axis of Vzz. These counts move charge from anions to cations, so they compare only between sites with like neighbours, and to about 0.03 electron. A positive imbalance makes Vzz more positive, but uneven p orbitals, which aren't counted, often outweigh it.", "The isomer shift is against Ir metal, from the density at the nucleus by a straight line that is fitted to the measured shifts of 7 sites. So few sites make the known error itself unsure, and five of them are complex ions, which we calculated in salts of our own choice."]}, "run_times": {"this_property": ["r²SCAN single point with electric field gradients (5 atoms, 3,888 k-points): 4.0 min on 4 vCPUs (Intel Xeon).", "r²SCAN single point with electric field gradients on a coarser k-mesh as a check (5 atoms, 1,600 k-points): 26 s on 4 vCPUs (Intel Xeon).", "r²SCAN single point (5 atoms, 864 k-points): 23 s on 4 vCPUs (AMD EPYC).", "Together these used 19 vCPU-minutes."]}}